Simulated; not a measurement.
{"formula": "Ca2Mn3CuGe4", "space_group": "P-4m2", "property": "relaxed structure and formation energy", "method": {"name": "r²SCAN", "program": "dft", "known_error": "On magnetic metals in our tests, it missed measured formation enthalpies by 0.08 eV per atom and volumes by 2% on average. Its competing phases and elements may have used any of our builds. Put on one zero, their energies agreed within 0.13 meV per atom in nine of ten, but about one magnetic run in fifty ended in another state."}, "notes": ["A learned potential took the relaxation's first steps, and DFT finished it. No distortion of lower symmetry was looked for, except any that an order of spins or orbitals brings, so the crystal may be unstable against one.", "The hull is built from a list of measured and predicted phases of these elements, in the same method. Most of those were relaxed by a learned potential and then loosely by DFT, which in a few left the potential's cell as it was.", "In our tests the cohesive energies of 22 transition metals missed by 0.4 eV per atom on average, and a compound carries its elements' errors in proportion.", "The states at the Fermi level are averaged over about 0.1 eV.", "A label such as Mn1 counts that element's sites, in the structure's order.", "The formation energy is relative to fcc Ca, antiferromagnetic δ-Mn (lower in r²SCAN than its usual form), fcc Cu and diamond Ge.", "Our list of phases has no other structure of this formula, so none was compared.", "r²SCAN can give a metal moments that are too large, or that the real one lacks, and can choose the wrong order."], "values": {"formation_energy_eV_per_atom": -0.484, "energy_above_hull_meV_per_atom": 6, "cohesive_energy_eV_per_atom": 3.81, "band_gap_eV": 0.0, "states_at_fermi_level_per_eV_per_atom": 0.25, "unenhanced_sommerfeld_coefficient_mJ_per_K2_per_mol_of_atoms": 0.6, "density_g_per_cm3": 5.37, "volume_Å3_per_atom": 18.54, "magnetic_order": "ferrimagnetic", "kind_of_order_is_decided_in_this_method": true, "net_moment_μB_per_formula_unit": 3.95, "dimensions_of_bonding": 3, "is_polar": false, "nearest_neighbours_Å": {"Cu–Ge": 2.49, "Mn–Ge": 2.49, "Ge–Ge": 2.53, "Ca–Ge": 3.2}, "neighbours": {"Ca": "8 Ge (4 at 3.20 and 4 at 3.21 Å), 6 Mn (2 at 3.35 and 4 at 3.43 Å) and 2 Cu at 3.35 Å", "Mn1 and Mn2": "4 Ge at 2.54 Å, 4 Mn at 2.95 Å and 4 Ca at 3.43 Å", "Mn3": "4 Ge at 2.49 Å, 4 Cu at 2.95 Å and 4 Ca at 3.35 Å", "Cu": "4 Ge at 2.49 Å, 4 Mn at 2.95 Å and 4 Ca at 3.35 Å", "Ge1": "2 Mn at 2.49 Å, 2 Cu at 2.49 Å, 1 Ge at 2.53 Å and 4 Ca at 3.20 Å", "Ge2": "1 Ge at 2.53 Å, 4 Mn at 2.54 Å and 4 Ca at 3.21 Å"}, "lowest_mixture_of_other_formulas": [{"formula": "CaMn2Ge2", "space_group": "I4/mmm", "share_of_atoms": 0.75, "formation_energy_eV_per_atom": -0.516, "structure_is_from": "the Materials Project"}, {"formula": "CaCu2Ge2", "space_group": "I4/mmm", "share_of_atoms": 0.25, "formation_energy_eV_per_atom": -0.414, "structure_is_from": "the Materials Project"}], "energy_above_that_mixture_meV_per_atom": 6}, "structure": {"cell": {"a": 4.166, "c": 10.684}, "sites": [["Ca", "2g", 0, 0.5, 0.2546], ["Mn", "1a", 0, 0, 0], ["Mn", "1b", 0.5, 0.5, 0], ["Mn", "1c", 0.5, 0.5, 0.5], ["Cu", "1d", 0, 0, 0.5], ["Ge", "2g", 0, 0.5, 0.6274], ["Ge", "2g", 0, 0.5, 0.8641]], "relaxed_in": "r²SCAN", "before_relaxation": {"source": "a calculated one, made by putting other elements into a structure from the Materials Project or the Crystallography Open Database and relaxing it with the learned potential PET-OMat", "space_group": "P-4m2", "cell": {"a": 4.057, "c": 10.79}, "sites": [["Ca", "2g", 0, 0.5, 0.2516], ["Mn", "1a", 0, 0, 0], ["Mn", "1b", 0.5, 0.5, 0], ["Mn", "1c", 0.5, 0.5, 0.5], ["Cu", "1d", 0, 0, 0.5], ["Ge", "2g", 0, 0.5, 0.6294], ["Ge", "2g", 0, 0.5, 0.8734]]}}, "run_times": {"relaxation_and_ground_state": ["The learned potential PET-OMat, first guess at the structure, which DFT may not use (10 atoms): 6 s on 4 vCPUs (AMD EPYC).", "r²SCAN single point, 5 runs (10 atoms, spin-polarised): from 17 s (64 k-points) to 27 s (256 k-points, light settings) on 4 vCPUs (AMD EPYC), summing to 1.9 min.", "r²SCAN single point, 11 runs (spin-polarised): from 17 s (10 atoms, 486 k-points) to 38 s (20 atoms, 128 k-points, light settings) on 16 vCPUs (AMD EPYC), summing to 5.3 min.", "r²SCAN relaxation, 4 runs (spin-polarised): from 14 s (10 atoms, 196 k-points, 5 steps) to 70 s (20 atoms, 120 k-points, 5 steps) on 16 vCPUs (AMD EPYC), summing to 2.3 min.", "r²SCAN single point with band energies (10 atoms, 486 k-points, bands at 126 k-points, spin-polarised): 33 s on 16 vCPUs (AMD EPYC).", "Together these used 2.3 vCPU-hours."]}}